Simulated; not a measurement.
{"formula": "SrNb2O6", "space_group": "P2_1/c", "property": "relaxed structure and formation energy", "method": {"name": "r²SCAN", "program": "dft", "known_error": "On oxides and halides in our tests, it missed measured formation enthalpies by 0.07 eV per atom and volumes by 1% on average. Its competing phases and elements may have used one too. Put on one zero, their energies agreed within 0.13 meV per atom in nine of ten, but about one magnetic run in fifty ended in another state."}, "notes": ["A learned potential took the relaxation's first steps, and DFT finished it. No distortion of lower symmetry was looked for, except any that an order of spins or orbitals brings, so the crystal may be unstable against one.", "The hull is built from a list of measured and predicted phases of these elements, in the same method. Most of those were relaxed by a learned potential and then loosely by DFT, which in a few left the potential's cell as it was.", "In our tests the cohesive energies of 22 transition metals missed by 0.4 eV per atom on average, and a compound carries its elements' errors in proportion.", "A label such as Nb1 counts that element's sites, in the structure's order.", "The formation energy is relative to fcc Sr (ferromagnetic in r²SCAN, unlike the real metal; the moments lower that metal by about 8 meV per Sr atom), bcc Nb and O₂ molecules.", "In a wide-gap oxide of Ti, V, Nb, Ta, Mo or W, the gap in r²SCAN is typically 0 to 15% below the measured edge of absorption, by our tests."], "structure": {"cell": {"a": 7.717, "b": 5.601, "c": 11.046, "beta": 90.32}, "sites": [["Sr", "4e", 0.2499, 0.0352, 0.0391], ["Nb", "4e", 0.0122, 0.5258, 0.144], ["Nb", "4e", 0.4765, 0.0336, 0.3573], ["O", "4e", 0.0336, 0.7187, 0.9743], ["O", "4e", 0.0483, 0.6373, 0.712], ["O", "4e", 0.2486, 0.1408, 0.3711], ["O", "4e", 0.2508, 0.0328, 0.6462], ["O", "4e", 0.4491, 0.6421, 0.7129], ["O", "4e", 0.4668, 0.7195, 0.9743]], "relaxed_in": "r²SCAN", "before_relaxation": {"source": "a measured one from the Crystallography Open Database", "space_group": "P2_1/c", "cell": {"a": 7.722, "b": 5.592, "c": 10.989, "beta": 90.36}, "sites": [["Sr", "4e", 0.25, 0.034, 0.0387], ["Nb", "4e", 0.0144, 0.5271, 0.1438], ["Nb", "4e", 0.4746, 0.0358, 0.3577], ["O", "4e", 0.0329, 0.7185, 0.9744], ["O", "4e", 0.0474, 0.6352, 0.7122], ["O", "4e", 0.2485, 0.139, 0.3706], ["O", "4e", 0.25, 0.0308, 0.6475], ["O", "4e", 0.4493, 0.6419, 0.7133], ["O", "4e", 0.4676, 0.7199, 0.9745]]}}, "values": {"formation_energy_eV_per_atom": -3.131, "energy_above_hull_meV_per_atom": 0, "cohesive_energy_eV_per_atom": 6.65, "band_gap_eV": 3.53, "gap_is_direct": true, "least_direct_gap_eV": 3.53, "density_g_per_cm3": 5.14, "volume_Å3_per_atom": 13.26, "magnetic_order": "none", "dimensions_of_bonding": 3, "is_polar": false, "nearest_neighbours_Å": {"Nb–O": 1.87, "Sr–O": 2.54}, "neighbours": {"Sr": "8 O at 2.54 to 2.69 Å [1 more O at 3.39 Å]", "Nb1 and Nb2": "6 O at 1.87 to 2.17 Å [NbO₆ octahedron, uneven bonds, angles 77 to 100°]", "O1 and O6": "2 Nb (1 at 1.92 and 1 at 2.17 Å) (102 to 103° apart) and 2 Sr at 2.54 to 2.59 Å", "O2 and O5": "2 Nb at 1.88 to 2.06 Å (136 to 139° apart) and 1 Sr at 2.65 Å", "O3 and O4": "2 Nb (1 at 1.87 and 1 at 2.12 to 2.14 Å) (142 to 160° apart) and 1 Sr at 2.60 to 2.69 Å"}, "shortest_distances_of_other_pairs_Å": {"Nb–Nb": 3.19, "Sr–Nb": 3.5, "Sr–Sr": 3.97}, "lowest_mixture_of_other_formulas": [{"formula": "SrNb4O11", "space_group": "P6_322", "share_of_atoms": 0.593, "formation_energy_eV_per_atom": -3.028, "structure_is_by_analogy": true}, {"formula": "Sr2Nb2O7", "space_group": "Cmc2_1", "share_of_atoms": 0.407, "formation_energy_eV_per_atom": -3.201, "structure_is_from": "the Materials Project"}], "energy_above_that_mixture_meV_per_atom": -32}, "measured": ["Measured at an unlisted temperature: a = 7.722 Å, b = 5.592 Å, c = 10.989 Å and β = 90.36° (Kristallografiya 26, 390, 1981; COD 1530911). The relaxed volume is 0.6% larger. In the measured cell, the relaxed fractional coordinates put every atom within 0.02 Å of its measured place.", "Measured: band gap 4.18 eV (powder, UV-vis diffuse reflectance absorption edge).", "Measured: density 5.11 g/cm³ (monoclinic, 298 K).", "Measured: volume 13.18 Å³/atom (diffraction)."], "notes_on_the_results": {"notes": ["Through its 8 O, Sr shares edges with 2 Sr and 6 Nb, and corners with 4 Nb. Through its 6 O, each Nb shares edges with 3 Sr and 1 Nb, and corners with 2 Sr and 4 Nb (Nb–O–Nb 136 to 160°).", "Another structure of this formula, in space group Pnma, lies 1 meV per atom above the crystal, which counts as a tie, and has nearly the same volume.", "The relaxed crystal is itself among the listed phases, one from the Materials Project, and the Materials Project or the COD lists a sample in its space group.", "No moments survive from a start with parallel spins.", "The band gap is direct, at Γ."]}, "run_times": {"relaxation_and_ground_state": ["The learned potential PET-MAD, first guess at the structure, which DFT may not use (36 atoms): 19 s on 4 vCPUs (Intel Xeon).", "r²SCAN single point (36 atoms, 24 k-points, spin-polarised): 45 s on 4 vCPUs (AMD EPYC 9R45).", "r²SCAN relaxation (36 atoms, 24 k-points, 7 steps): 39 s on 4 vCPUs (AMD EPYC 9R45).", "r²SCAN relaxation (36 atoms, 90 k-points, 2 steps): 18 s on 16 vCPUs (AMD EPYC).", "r²SCAN single point with band energies (36 atoms, 24 k-points, bands at 71 k-points): 13 s on 16 vCPUs (AMD EPYC).", "r²SCAN single point with band energies (36 atoms, 24 k-points, bands at 5 k-points): 16 s on 4 vCPUs (AMD EPYC 9R45).", "Together these used 16 vCPU-minutes."]}}